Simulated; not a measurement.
{"formula": "TaGa3", "space_group": "Imm2", "property": "orbital make-up of the electronic states", "method": {"name": "r²SCAN, with Löwdin's projections of the states", "program": "our DFT code", "known_error": "In our tests on 61 crystals, our DFT code and VASP agreed within 0.05 eV on a centre and 1 point on a share nine times in ten, but another choice of orbitals often changes a share by 10 to 60% of itself, and typically moves a centre by 0.1 eV, or by 0.3 for an early metal's d and 0.7 for a metal's p."}, "notes": ["Our DFT code projects the states on free atoms' orbitals, made orthogonal by Löwdin's method, and our own script averages over energy, so counts and shares are approximate.", "A shell's centre is the mean energy of the middle 80% of its filled states, over all its element's atoms, and its marks are the means around their 10% and 90% points. Its count includes its share of the bonds, so a formally empty shell has one too.", "Energies are from the Fermi level, and states are counted down to −17 eV. A shell may have gaps between its marks, so its centre is a mean and needn't be a level. Weight in a distant band can pull a mark far out, and the centre too.", "Densities of states are of both spins, and are converged to about 5%, except beside narrow peaks and in dips. Those at the Fermi level are averaged over about 0.1 eV, so beside a steep edge they take in its tail.", "The rest of the states lies in shells that aren't named, such as most elements' outer s, or in no orbital, as between the atoms. Most metals' empty p shells aren't projected on, so their neighbours' counts and shares take in part of that weight.", "These states are calculated without spin–orbit coupling, which would split Ta 5d."], "structure": {"cell": {"a": 2.934, "b": 9.133, "c": 4.839}, "sites": [["Ta", "2a", 0, 0, 0], ["Ga", "2b", 0, 0.5, 0.0142], ["Ga", "4d", 0, 0.2554, 0.6794]], "relaxed_in": "r²SCAN", "starting_structure": "a calculated one from the Alexandria database"}, "values": {"filled_shells": {"Ta 5d": {"electrons_per_atom": 4.2, "centre_eV": -2.69, "lower_mark_eV": -6.4, "upper_mark_eV": -0.8}, "Ga 4s": {"electrons_per_atom": 1.1, "centre_eV": -6.67, "lower_mark_eV": -10.9, "upper_mark_eV": -2.2}, "Ga 4p": {"electrons_per_atom": 2.0, "centre_eV": -4.66, "lower_mark_eV": -9.7, "upper_mark_eV": -1.4}}, "states_at_the_fermi_level_per_eV_per_atom": 0.4, "mean_states_per_eV_per_atom_in_ranges_from_the_fermi_level": {"−1.5 to 0 eV": 0.27, "−0.3 to 0 eV": 0.36, "0 to 0.3 eV": 0.49, "0 to 1.5 eV": 0.47}, "shares_at_the_fermi_level_percent": {"Ta 5d": 50, "Ga 4p": 33, "Ga 4s": 11, "the rest": 6}, "states_at_the_fermi_level_per_eV_per_atom_of_its_element": {"Ta 5d": 0.8, "Ga 4s": 0.06, "Ga 4p": 0.18}}, "ground_state": {"method": "r²SCAN", "program": "our DFT code", "energy_above_hull_meV_per_atom": 102, "magnetic_order": "none"}, "notes_on_the_results": {"notes": ["Within 1.5 eV of the Fermi level the density of states, per eV and atom and averaged over about 0.1 eV, is highest (0.59) at the upper end of that range. Within 1.5 eV of the Fermi level it is lowest (0.18) at −0.75 eV.", "The remaining notes are on the crystal's structure and ground state.", "Another structure of this formula, one from the Materials Project in space group I4/mmm, lies 96 meV per atom below the crystal."]}, "run_times": {"this_property": ["Our DFT code, r²SCAN single point with density of states (4 atoms, 13×13×13 k-mesh, 23×23×23 k-mesh for the density of states): 18 s on 16 vCPUs (AMD EPYC)."]}}